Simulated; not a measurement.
{"formula": "Hg2SiO4", "space_group": "Fddd", "property": "band gap", "method": {"name": "HSE06, without phonons or spin–orbit coupling, but for the values that name the coupling", "program": "dft", "known_error": "In our tests on 150 semiconductors to which it gave 1 to 4 eV, HSE06 missed the measured gap by 0.3 eV on average, and was up to about 1 eV too narrow in ionic ones."}, "notes": ["The change that spin–orbit coupling makes to the gap is from HSE06 made self-consistent with it."], "structure": {"origin_choice": 2, "cell": {"a": 6.513, "b": 10.527, "c": 11.255}, "sites": [["Hg", "16f", 0.125, 0.4463, 0.125], ["Si", "8a", 0.125, 0.125, 0.125], ["O", "32h", 0.0141, 0.2788, 0.4559]], "relaxed_in": "r²SCAN+rVV10", "starting_structure": "a calculated one from the Materials Project"}, "values": {"band_gap_eV": 2.91, "gap_type": "direct", "valence_top_at": "Γ", "conduction_bottom_at": "Γ", "least_direct_gap_eV": 2.91, "band_gap_with_spin_orbit_eV": 2.92, "least_direct_gap_with_spin_orbit_eV": 2.92}, "ground_state": {"method": "r²SCAN+rVV10", "program": "dft", "energy_above_hull_meV_per_atom": 11, "band_gap_eV": 1.83, "band_gap_with_spin_orbit_eV": 1.84, "magnetic_order": "none"}, "run_times": {"this_property": ["HSE06 single point with band energies (14 atoms, 45 k-points, bands at 5 k-points): 17 s on 16 vCPUs (AMD EPYC).", "HSE06 single point (14 atoms, 3×3×3 k-mesh): 7 s on 16 vCPUs (AMD EPYC).", "HSE06+SOC single point (14 atoms, 3×3×3 k-mesh): 88 s on 16 vCPUs (Intel Xeon).", "Together these used 30 vCPU-minutes."]}}